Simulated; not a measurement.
{"formula": "Mg2Ge", "space_group": "Pnma", "property": "relaxed structure and formation energy", "method": {"name": "r²SCAN", "program": "dft", "known_error": "On alloys and other crystals with few anions or none in our tests, it missed measured formation enthalpies by 0.05 eV per atom and volumes by 1.5% on average. Its competing phases and elements may have used any of our builds. Put on one zero, their energies agreed within 0.13 meV per atom in nine of ten, but about one magnetic run in fifty ended in another state."}, "notes": ["A learned potential took the relaxation's first steps, and DFT finished it. No distortion of lower symmetry was looked for, except any that an order of spins or orbitals brings, so the crystal may be unstable against one.", "The hull is built from a list of measured and predicted phases of these elements, in the same method. Most of those were relaxed by a learned potential and then loosely by DFT, which in a few left the potential's cell as it was.", "The states at the Fermi level are averaged over about 0.1 eV.", "A label such as Mg1 counts that element's sites, in the structure's order.", "The formation energy is relative to hcp Mg and diamond Ge."], "values": {"formation_energy_eV_per_atom": -0.259, "energy_above_hull_meV_per_atom": 93, "cohesive_energy_eV_per_atom": 2.69, "band_gap_eV": 0.0, "states_at_fermi_level_per_eV_per_atom": 0.11, "unenhanced_sommerfeld_coefficient_mJ_per_K2_per_mol_of_atoms": 0.27, "density_g_per_cm3": 3.37, "volume_Å3_per_atom": 19.94, "magnetic_order": "none", "dimensions_of_bonding": 3, "is_polar": false, "nearest_neighbours_Å": {"Mg–Ge": 2.65}, "neighbours": {"Mg1": "5 Ge (1 at 2.80, 2 at 2.93 and 2 at 3.10 Å) and 8 Mg at 3.25 to 3.43 Å", "Mg2": "4 Ge (1 at 2.65, 2 at 2.69 and 1 at 2.78 Å) and 8 Mg at 3.05 to 3.31 Å", "Ge": "9 Mg at 2.65 to 3.10 Å"}, "lowest_mixture_of_other_formulas": [{"formula": "Mg9Ge5", "space_group": "P6_3/m", "share_of_atoms": 0.933, "formation_energy_eV_per_atom": -0.268, "structure_is_by_analogy": true}, {"formula": "Mg", "share_of_atoms": 0.067}], "energy_above_that_mixture_meV_per_atom": -9}, "measured": ["Measured on Mg2Ge (Fm-3m): band gap 0.54 eV (polycrystal).", "Measured on Mg2Ge (Fm-3m): band gap 0.57 eV.", "Measured on Mg2Ge (cubic, Fm-3m): band gap 0.55 eV.", "Measured on Mg2Ge (Fm-3m): density 3.09 g/cm³ (298 K).", "Measured on Mg2Ge (antifluorite, Fm-3m): density 3.08 g/cm³.", "Measured on Mg2Ge (cubic, Fm-3m): formation enthalpy -115.2 kJ/mol (298 K).", "Measured on Mg2Ge (Fm-3m): formation enthalpy -115 kJ/mol.", "Measured on Mg2Ge (Fm-3m): formation enthalpy -27.53 kcal/mol (298 K)."], "structure": {"cell": {"a": 7.049, "b": 4.221, "c": 8.043}, "sites": [["Mg", "4c", 0.0312, 0.25, 0.1659], ["Mg", "4c", 0.1399, 0.25, 0.5617], ["Ge", "4c", 0.2524, 0.25, 0.8761]], "relaxed_in": "r²SCAN", "before_relaxation": {"source": "a calculated one from the Open Quantum Materials Database", "space_group": "Pnma", "cell": {"a": 7.073, "b": 4.236, "c": 8.115}, "sites": [["Mg", "4c", 0.0324, 0.25, 0.1676], ["Mg", "4c", 0.1402, 0.25, 0.5608], ["Ge", "4c", 0.2515, 0.25, 0.8742]]}}, "notes_on_the_results": {"notes": ["The crystal lies 93 meV per atom above another structure of this formula, a measured one (COD 9009014) in space group Fm-3m. That structure has a formation energy of −0.351 eV per atom and 21.5 Å³ per atom, and is listed with 3 atoms in its primitive cell. On its own mesh of k-points, that structure's gap is 0.4 eV in r²SCAN (a full calculation, which looks between those k-points, may find it up to 1 eV narrower, or closed).", "The relaxed crystal is itself among the listed phases, one built by analogy with a form of Ca₂Ge.", "No moments survive from a start with parallel spins.", "Its electrons could fill whole bands, but these overlap the next by at least 0.85 eV."]}, "run_times": {"relaxation_and_ground_state": ["The learned potential PET-MAD, first guess at the structure, which DFT may not use (12 atoms): 11 s on 4 vCPUs (AMD EPYC).", "r²SCAN single point, 4 runs (12 atoms): from 10 s (144 k-points, light settings) to 20 s (144 k-points, spin-polarised, light settings) on 4 vCPUs (AMD EPYC), summing to 60 s.", "r²SCAN relaxation (12 atoms, 168 k-points, 5 steps): 9 s on 16 vCPUs (AMD EPYC).", "r²SCAN single point with band energies (12 atoms, 200 k-points, bands at 176 k-points): 18 s on 16 vCPUs (Intel Xeon).", "Together these used 12 vCPU-minutes."]}}